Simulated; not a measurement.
{"series": "Ions by the loss of O from Mn(O)X, in the gas", "what_changes": "the ligand X", "about": "These values are gathered from the members' own records, and the series may have further members that aren't given here. A pair of members is compared in the methods that have both. The methods disagree on it if two put it in opposite orders, each by more than any stated margin, and it's otherwise too close to tell if one is within that margin. Signs are counted likewise. A percentage is null where the mean size is within the margin. Agreement between methods doesn't show that they're right.", "quantities": [{"quantity": "the threshold at 0 K of dissociative attachment, with the electron on what is lost, in eV", "methods_and_checks": ["A threshold is the least energy that an electron has to bring for the parts at rest, with no barrier or resonance calculated, and a negative one means that the step gives out energy. Single points in PySCF, in a triple-zeta basis with diffuse functions (quadruple zeta for CCSD(T)), on ωB97X-D3(BJ) structures, with a shared spin–orbit shift and, unless the value is vertical, zero-point energy. A member may never have been made. Each ion has the lowest form that any start reached. Other isomers weren't searched for, and may lie lower. Thresholds of attachment aren't checked against measurements."], "members": [{"member": "e⁻ + MnOF → MnF + O⁻ (X = F)", "note": "In ωB97M-V, MnOF is a mixture of spins (⟨S²⟩ is 6.76, against 6.00 for a pure quintet), and no energy is corrected for that.", "ωB97M-V": 2.56, "PBE0-D3(BJ)": 2.59, "r²SCAN-D4": 2.79, "B2GP-PLYP-D3(BJ)": 2.41, "CCSD(T)": 2.57}, {"member": "e⁻ + MnOCl → MnCl + O⁻ (X = Cl)", "note": "In ωB97M-V, MnOCl is a mixture of spins (⟨S²⟩ is 6.78, against 6.00 for a pure quintet), and no energy is corrected for that.", "ωB97M-V": 2.57, "PBE0-D3(BJ)": 2.57, "r²SCAN-D4": 2.77, "B2GP-PLYP-D3(BJ)": 2.4, "CCSD(T)": 2.56}, {"member": "e⁻ + MnOBr → MnBr + O⁻ (X = Br)", "note": "In ωB97M-V, MnOBr is a mixture of spins (⟨S²⟩ is 6.79, against 6.00 for a pure quintet), and no energy is corrected for that.", "ωB97M-V": 2.57, "PBE0-D3(BJ)": 2.56, "r²SCAN-D4": 2.76, "B2GP-PLYP-D3(BJ)": 2.38, "CCSD(T)": 2.55}, {"member": "e⁻ + MnO(OH) → Mn(OH) + O⁻ (X = OH, hydroxo)", "note": "In ωB97M-V, MnO(OH) is a mixture of spins (⟨S²⟩ is 6.72, against 6.00 for a pure quintet), and no energy is corrected for that.", "ωB97M-V": 2.68, "PBE0-D3(BJ)": 2.72, "r²SCAN-D4": 2.96, "B2GP-PLYP-D3(BJ)": 2.51, "CCSD(T)": 2.7}], "agreement": {"margin": 0.05, "all methods": {"on_each_member's_sign": {"agree": 4, "disagree": 0}, "on_each_pair's_order": {"agree": 3, "disagree": 0, "too_close_to_tell": 3}}, "PBE0-D3(BJ) against ωB97M-V": {"on_each_member's_sign": {"agree": 4, "disagree": 0}, "on_each_pair's_order": {"agree": 3, "disagree": 0, "too_close_to_tell": 3}, "mean_difference": 0.015, "mean_absolute_difference_as_percent_of_the_mean_size": 0.8, "mean_absolute_difference_in_changes_between_members_as_percent_of_their_mean_size": 50.0}, "r²SCAN-D4 against ωB97M-V": {"on_each_member's_sign": {"agree": 4, "disagree": 0}, "on_each_pair's_order": {"agree": 3, "disagree": 0, "too_close_to_tell": 3}, "mean_difference": 0.225, "mean_absolute_difference_as_percent_of_the_mean_size": 8.7, "mean_absolute_difference_in_changes_between_members_as_percent_of_their_mean_size": 83.3}, "B2GP-PLYP-D3(BJ) against ωB97M-V": {"on_each_member's_sign": {"agree": 4, "disagree": 0}, "on_each_pair's_order": {"agree": 3, "disagree": 0, "too_close_to_tell": 3}, "mean_difference": -0.17, "mean_absolute_difference_as_percent_of_the_mean_size": 6.6, "mean_absolute_difference_in_changes_between_members_as_percent_of_their_mean_size": 33.3}, "CCSD(T) against ωB97M-V": {"on_each_member's_sign": {"agree": 4, "disagree": 0}, "on_each_pair's_order": {"agree": 3, "disagree": 0, "too_close_to_tell": 3}, "mean_difference": 0.0, "mean_absolute_difference_as_percent_of_the_mean_size": 0.6, "mean_absolute_difference_in_changes_between_members_as_percent_of_their_mean_size": 38.9}}}, {"quantity": "the threshold at 0 K of dissociative ionisation, in eV", "methods_and_checks": ["A threshold is the least energy that an electron has to bring for the parts at rest, with no barrier or resonance calculated, and a negative one means that the step gives out energy. Single points in PySCF, in a triple-zeta basis with diffuse functions (quadruple zeta for CCSD(T)), on ωB97X-D3(BJ) structures, with a shared spin–orbit shift and, unless the value is vertical, zero-point energy. A member may never have been made. Each ion has the lowest form that any start reached. Other isomers weren't searched for, and may lie lower. The check that follows covers only the members that are marked as within it. On 16 measured thresholds of dissociative ionisation (of halomethanes, three hydrides and three carbonyls), ωB97M-V is off by a mean of 0.25 eV (2.1%), which passes the limit of 3% that was set beforehand, as do its trends."], "members": [{"member": "e⁻ + MnOF → MnF⁺ + O + 2 e⁻ (X = F)", "note": "In ωB97M-V, MnOF is a mixture of spins (⟨S²⟩ is 6.76, against 6.00 for a pure quintet), and no energy is corrected for that.", "ωB97M-V": 11.96, "PBE0-D3(BJ)": 12.01, "r²SCAN-D4": 12.41, "B2GP-PLYP-D3(BJ)": 11.78, "CCSD(T)": 12.02}, {"member": "e⁻ + MnOCl → MnCl⁺ + O + 2 e⁻ (X = Cl)", "note": "In ωB97M-V, MnOCl is a mixture of spins (⟨S²⟩ is 6.78, against 6.00 for a pure quintet), and no energy is corrected for that.", "ωB97M-V": 11.8, "PBE0-D3(BJ)": 11.8, "r²SCAN-D4": 12.19, "B2GP-PLYP-D3(BJ)": 11.62, "CCSD(T)": 11.84}, {"member": "e⁻ + MnOBr → MnBr⁺ + O + 2 e⁻ (X = Br)", "note": "In ωB97M-V, MnOBr is a mixture of spins (⟨S²⟩ is 6.79, against 6.00 for a pure quintet), and no energy is corrected for that.", "ωB97M-V": 11.7, "PBE0-D3(BJ)": 11.68, "r²SCAN-D4": 12.06, "B2GP-PLYP-D3(BJ)": 11.5, "CCSD(T)": 11.74}, {"member": "e⁻ + MnO(OH) → Mn(OH)⁺ + O + 2 e⁻ (X = OH, hydroxo)", "note": "In ωB97M-V, MnO(OH) is a mixture of spins (⟨S²⟩ is 6.72, against 6.00 for a pure quintet), and no energy is corrected for that.", "ωB97M-V": 11.51, "PBE0-D3(BJ)": 11.56, "r²SCAN-D4": 12.01, "B2GP-PLYP-D3(BJ)": 11.33, "CCSD(T)": 11.62}], "agreement": {"margin": 0.05, "all methods": {"on_each_member's_sign": {"agree": 4, "disagree": 0}, "on_each_pair's_order": {"agree": 5, "disagree": 0, "too_close_to_tell": 1}}, "PBE0-D3(BJ) against ωB97M-V": {"on_each_member's_sign": {"agree": 4, "disagree": 0}, "on_each_pair's_order": {"agree": 6, "disagree": 0}, "mean_difference": 0.02, "mean_absolute_difference_as_percent_of_the_mean_size": 0.3, "mean_absolute_difference_in_changes_between_members_as_percent_of_their_mean_size": 17.9}, "r²SCAN-D4 against ωB97M-V": {"on_each_member's_sign": {"agree": 4, "disagree": 0}, "on_each_pair's_order": {"agree": 5, "disagree": 0, "too_close_to_tell": 1}, "mean_difference": 0.425, "mean_absolute_difference_as_percent_of_the_mean_size": 3.6, "mean_absolute_difference_in_changes_between_members_as_percent_of_their_mean_size": 33.1}, "B2GP-PLYP-D3(BJ) against ωB97M-V": {"on_each_member's_sign": {"agree": 4, "disagree": 0}, "on_each_pair's_order": {"agree": 6, "disagree": 0}, "mean_difference": -0.185, "mean_absolute_difference_as_percent_of_the_mean_size": 1.6, "mean_absolute_difference_in_changes_between_members_as_percent_of_their_mean_size": 4.1}, "CCSD(T) against ωB97M-V": {"on_each_member's_sign": {"agree": 4, "disagree": 0}, "on_each_pair's_order": {"agree": 6, "disagree": 0}, "mean_difference": 0.0625, "mean_absolute_difference_as_percent_of_the_mean_size": 0.5, "mean_absolute_difference_in_changes_between_members_as_percent_of_their_mean_size": 15.9}}}, {"quantity": "the threshold at 0 K of dissociative attachment, with the electron on what remains, in eV", "methods_and_checks": ["A threshold is the least energy that an electron has to bring for the parts at rest, with no barrier or resonance calculated, and a negative one means that the step gives out energy. Single points in PySCF, in a triple-zeta basis with diffuse functions (quadruple zeta for CCSD(T)), on ωB97X-D3(BJ) structures, with a shared spin–orbit shift and, unless the value is vertical, zero-point energy. A member may never have been made. Each ion has the lowest form that any start reached. Other isomers weren't searched for, and may lie lower. Thresholds of attachment aren't checked against measurements."], "members": [{"member": "e⁻ + MnOF → MnF⁻ + O (X = F)", "note": "In ωB97M-V, MnOF is a mixture of spins (⟨S²⟩ is 6.76, against 6.00 for a pure quintet), and no energy is corrected for that.", "ωB97M-V": 2.7, "PBE0-D3(BJ)": 2.93, "r²SCAN-D4": 3.34, "B2GP-PLYP-D3(BJ)": 2.62, "CCSD(T)": 2.75}, {"member": "e⁻ + MnOCl → MnCl⁻ + O (X = Cl)", "note": "In ωB97M-V, MnOCl is a mixture of spins (⟨S²⟩ is 6.78, against 6.00 for a pure quintet), and no energy is corrected for that.", "ωB97M-V": 2.5, "PBE0-D3(BJ)": 2.73, "r²SCAN-D4": 3.15, "B2GP-PLYP-D3(BJ)": 2.41, "CCSD(T)": 2.54}, {"member": "e⁻ + MnOBr → MnBr⁻ + O (X = Br)", "note": "In ωB97M-V, MnOBr is a mixture of spins (⟨S²⟩ is 6.79, against 6.00 for a pure quintet), and no energy is corrected for that.", "ωB97M-V": 2.42, "PBE0-D3(BJ)": 2.65, "r²SCAN-D4": 3.08, "B2GP-PLYP-D3(BJ)": 2.32, "CCSD(T)": 2.45}, {"member": "e⁻ + MnO(OH) → Mn(OH)⁻ + O (X = OH, hydroxo)", "note": "In ωB97M-V, MnO(OH) is a mixture of spins (⟨S²⟩ is 6.72, against 6.00 for a pure quintet), and no energy is corrected for that.", "ωB97M-V": 3.04, "PBE0-D3(BJ)": 3.26, "r²SCAN-D4": 3.71, "B2GP-PLYP-D3(BJ)": 2.94, "CCSD(T)": 3.09}], "agreement": {"margin": 0.05, "all methods": {"on_each_member's_sign": {"agree": 4, "disagree": 0}, "on_each_pair's_order": {"agree": 6, "disagree": 0}}, "PBE0-D3(BJ) against ωB97M-V": {"on_each_member's_sign": {"agree": 4, "disagree": 0}, "on_each_pair's_order": {"agree": 6, "disagree": 0}, "mean_difference": 0.227, "mean_absolute_difference_as_percent_of_the_mean_size": 8.5, "mean_absolute_difference_in_changes_between_members_as_percent_of_their_mean_size": 1.5}, "r²SCAN-D4 against ωB97M-V": {"on_each_member's_sign": {"agree": 4, "disagree": 0}, "on_each_pair's_order": {"agree": 6, "disagree": 0}, "mean_difference": 0.655, "mean_absolute_difference_as_percent_of_the_mean_size": 24.6, "mean_absolute_difference_in_changes_between_members_as_percent_of_their_mean_size": 4.9}, "B2GP-PLYP-D3(BJ) against ωB97M-V": {"on_each_member's_sign": {"agree": 4, "disagree": 0}, "on_each_pair's_order": {"agree": 6, "disagree": 0}, "mean_difference": -0.0925, "mean_absolute_difference_as_percent_of_the_mean_size": 3.5, "mean_absolute_difference_in_changes_between_members_as_percent_of_their_mean_size": 3.4}, "CCSD(T) against ωB97M-V": {"on_each_member's_sign": {"agree": 4, "disagree": 0}, "on_each_pair's_order": {"agree": 6, "disagree": 0}, "mean_difference": 0.0425, "mean_absolute_difference_as_percent_of_the_mean_size": 1.6, "mean_absolute_difference_in_changes_between_members_as_percent_of_their_mean_size": 3.4}}}]}